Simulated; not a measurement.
{"formula": "Y3Ga5O12", "space_group": "Ia-3d", "property": "point defect", "of": {"defect": "Cl on O's site"}, "method": {"name": "r²SCAN supercell at one k-point, searched from several starting structures in PBEsol, relaxed in VASP, given its energies by single points in our DFT code, corrected for its size, and set against HSE06's band edges", "program": "VASP 6.6.1 for the supercells' structures, with our DFT code for their energies, our DFT code for the band edges and the permittivity, and pydefect 0.10.1 for the correction", "known_error": "Twenty donors' levels were 0.15 eV from measured ones on average, but the seven deeper than 0.1 eV were 0.4 off and the worst 1.4; formation energies were 0.5 eV off for Schottky and Frenkel pairs, nearly all in halides, and a like calculation of neutral oxygen vacancies was 0.8 eV off. All those tests but the oxygen vacancies' had VASP's energies for the supercells, and not our DFT code's. The cells weren't relaxed again in our DFT code, which would usually change the energies only slightly."}, "notes": ["Charges from +1 to −1 were calculated, in a supercell of 80 atoms whose images lie 10.6 Å apart. There, at one mean-value k-point, away from Γ, VASP relaxed nine defect structures with PBEsol, and then, with r²SCAN, the best at each charge that the defect held. A relaxation stops, often at its first step in the second functional, once it is predicted to gain under 4 meV more in the first or 8 meV in the second, and that gain is counted. One that runs out of steps may have up to 50 meV left. The size correction (after Kumagai and Oba) uses a static permittivity of 12.5.", "The remaining notes are on the crystal's structure and ground state.", "The gap in r²SCAN is typically 20 to 30% too narrow, by our tests."], "caution": "Some of these results are doubtful; see the notes after them.", "structure": {"cell": {"a": 12.282}, "sites": [["Y", "24c", 0.125, 0, 0.25], ["Ga", "16a", 0, 0, 0], ["Ga", "24d", 0.375, 0, 0.25], ["O", "96h", 0.0276, 0.0552, 0.6499]], "relaxed_in": "r²SCAN", "starting_structure": "a measured one from the Crystallography Open Database"}, "values": {"host_band_gap_eV": 5.35, "stable_charges": null, "transition_levels": [{"charges": "+1/0", "above_valence_band_eV": null, "below_conduction_band_eV": null}, {"charges": "0/-1", "above_valence_band_eV": null, "below_conduction_band_eV": null}], "formation_energy_with_fermi_level_at_valence_band_top_eV": {"+1": -1.44, "0": null, "-1": 8.3}, "formation_energy_with_fermi_level_in_mid_gap_eV": 1.23, "growth_for_these_energies": {"favours_the_defect": "most", "chemical_potentials_from_elements_at_0_K_eV": {"Cl": -1.9, "O": -3.36}, "in_equilibrium_with": ["solid Ga₂O₃ from the Materials Project", "solid GaO from our own calculations", "solid YOCl from the Materials Project"]}, "unpaired_electrons": {"+1": 0, "0": 1, "-1": 0}}, "ground_state": {"method": "r²SCAN", "program": "our DFT code", "energy_above_hull_meV_per_atom": 0, "magnetic_order": "none"}, "notes_on_the_results": {"notes": ["Aligned by the mean electrostatic potential, HSE06's valence-band top lies 0.77 eV below r²SCAN's, and its conduction-band bottom 0.32 eV above r²SCAN's, whose gap is 4.25 eV with the supercell's settings. Unless it is said below, a deep level stays put while those edges move, so its depth changes by that edge's shift.", "The formation energies and levels are from single points in our DFT code with r²SCAN, at the same k-point, on the structures that VASP relaxed: the perfect cell's and the defect's at charges of +1, 0 and −1, and also as the trapped electron distorts it. The elements' energies are our DFT code's too, as the chemical potentials are. The structures, the spins, the orbitals that decide which states count and the relaxation that follows a capture are VASP's. So are r²SCAN's own gap and band edges above.", "The charges' crossing (+1/−1) lies 4.87 eV above the valence-band top.", "At a charge of +1, it has 2 Ga at 2.24 to 2.37 Å and 2 Y at 2.68 Å, where O had 2 Ga at 1.84 to 1.99 Å and 2 Y at 2.34 to 2.44 Å, and lies 0.3 Å off the site. At a charge of −1, it has 2 Ga at 2.38 to 2.60 Å, 2 Y at 2.65 to 2.72 Å and 4 O at 2.81 to 2.89 Å, where O had 2 Ga at 1.84 to 1.99 Å, 2 Y at 2.34 to 2.44 Å and 3 O at 2.67 to 2.97 Å, and lies 0.4 Å off the site, and one Ga atom has moved 1.1 Å away from the defect's site. At a charge of 0 the defect has the localised electron. 32% of its orbital is on one Ga, with 37% in all on five O and 6% on another Ga nearby. The first Ga's 3 bonds to O, of 1.78 to 1.82 Å, lengthen by 0.08 Å, and its bond to Cl, of 2.24 Å, lengthens by 0.22 Å. The Ga moves 0.34 Å relative to those neighbours.", "The following capture's numbers are only for information, and aren't settled, since the energy of one of its two charges isn't. At a charge of 0 the defect can capture a hole from the valence-band top, which frees 4.69 eV. The atoms then move, by 3.4 amu^½ Å in mass-weighted distance, and give 1.57 eV to phonons, so the emission peaks at 3.12 eV. Of that relaxation, 0.32 eV is the correction for the cell's size, mostly for the ions' polarisation beyond it. The motion and its forces are only those within the cell. By the forces that set off that motion, the phonons' mean energy is 59 meV, and so the Huang–Rhys factor is 27. That makes the band 0.72 eV wide at half its height in the cold, and 0.79 eV at 300 K. The two states' parabolas cross 1.6 eV up, which is the classical barrier to capture without light. Any error in HSE06's gap passes into these energies.", "At a charge of 0 the electron is loosely trapped. In our tests such ones came out up to 1.1 eV deeper than in HSE06, so that charge's energy and levels aren't settled.", "These numbers aren't settled, and are only for information. The charges that came out stable are +1, 0 and −1. With the Fermi level at the valence-band top, the formation energy came out at 3.25 eV at a charge of 0. A localised carrier's energy is from an orbital of the distorted cell without it, and moves with its band edge from r²SCAN to HSE06. Counted from the valence-band top, the runs put the level (+1/0) at 4.69 eV and the level (0/−1) at 5.05 eV.", "Cl₂ and O₂ are taken as no richer than at 1000 K and 1 bar, and all else is at 0 K. With the Fermi level less than 1.44 eV above the valence-band top its energy is below zero, so it would form until it had pushed the Fermi level back.", "Only the nearest neighbours are listed, so longer bonds may be left out. HSE06 often makes so wide a gap too narrow, by a few tenths of an eV or, in the widest, by over 2 eV, so levels may lie further from one edge or both than is given, and one just inside the true gap may be missed. The edges' error also passes into the formation energies of charged states, and of those with a shallow or localised carrier."]}, "run_times": {"this_property": ["Our DFT code, r²SCAN single point (80 atoms, 3×3×3 k-mesh): 10 s on 16 vCPUs (AMD EPYC).", "Our DFT code, r²SCAN single point, 5 runs (80 atoms, 1 k-point): from 31 s to 62 s (both of those: charged cell) on 4 vCPUs (Intel Xeon), summing to 3.6 min.", "Our DFT code, HSE06 single point (80 atoms, 2×2×2 k-mesh): 2.6 min on 32 vCPUs (AMD EPYC).", "Our DFT code, r²SCAN single point with band energies (80 atoms, 3×3×3 k-mesh, bands at 4 k-points): 16 s on 16 vCPUs (AMD EPYC).", "Our DFT code, r²SCAN single point with band energies, 2 runs (80 atoms, 3×3×3 k-mesh, bands at 11 k-points): 64 s to 2.6 min each on 4 vCPUs (Intel Xeon).", "Our DFT code, r²SCAN DFPT Γ-point phonons, permittivity and Born charges with their ground state (80 atoms, 3×3×3 k-mesh, further k-points of its own for the field's response): 7.0 min on 16 vCPUs (AMD EPYC).", "pydefect, finite-size charge corrections, 15 runs: 2 to 4 s each on 4 vCPUs, summing to 38 s.", "Its runs, timed or not, include those on the perfect crystal, and any on an element, but not those behind its hull of competing phases."]}}